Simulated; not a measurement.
{"formula": "CaZrO3", "space_group": "Pnma", "property": "point defect", "of": {"defect": "Al on Zr's site"}, "method": {"name": "HSE06 supercell at one k-point, with the atoms relaxed from where r²SCAN left them after a search in PBEsol, and corrected for its size, with r²SCAN's changes of energy in a larger supercell of 200 atoms", "program": "VASP 6.6.1, with our DFT code for the band gap and the permittivities, and pydefect 0.10.1 for the correction", "known_error": "Only two deep acceptors' levels were checked, which were 0.06 and 0.13 eV deeper than measured; it binds localised holes less deeply than our study in r²SCAN, by up to 2 eV in the widest gaps; those tests had no larger supercell and no relaxation in the hybrid."}, "notes": ["Charges from +3 to −1 were calculated, in a supercell of 80 atoms whose images lie 11.2 Å apart. There, at one mean-value k-point, away from Γ, VASP relaxed 37 defect structures with PBEsol, and then, with r²SCAN, the best at each charge that the defect held. A relaxation stops, often at its first step in the second functional, once it is predicted to gain under 4 meV more in the first or 8 meV in the second, and that gain is counted. One that runs out of steps may have up to 50 meV left. The size correction (after Kumagai and Oba) uses a static permittivity of 29 to 53 by axis.", "The remaining notes are on the crystal's structure and ground state.", "The gap in r²SCAN is typically 20 to 30% too narrow, by our tests."], "caution": "Some of these results are doubtful; see the notes after them.", "values": {"host_band_gap_eV": 5.66, "stable_charges": [3, 1, -1], "transition_levels": [{"charges": "+3/+1", "above_valence_band_eV": 1.17, "below_conduction_band_eV": 4.49}, {"charges": "+1/-1", "above_valence_band_eV": 1.23, "below_conduction_band_eV": 4.43}]}, "structure": {"cell": {"a": 5.771, "b": 8.013, "c": 5.579}, "sites": [["Ca", "4c", 0.0516, 0.25, 0.4862], ["Zr", "4a", 0, 0, 0], ["O", "4c", 0.4583, 0.25, 0.6078], ["O", "8d", 0.2002, 0.5573, 0.6975]], "relaxed_in": "r²SCAN", "starting_structure": "a measured one from the Crystallography Open Database"}, "ground_state": {"method": "r²SCAN", "program": "our DFT code", "energy_above_hull_meV_per_atom": 0, "magnetic_order": "none"}, "notes_on_the_results": {"notes": ["VASP then relaxed the perfect cell and six of the defect's structures in HSE06, on the same lattice. The perfect cell's atoms moved by up to 0.01 Å, which gained 0.03 eV, and the defect's structures were given the same moves beforehand. The valence-band top is the perfect cell's highest level, moved by r²SCAN's step from its k-point to the true top. The gap of 5.66 eV is HSE06's by our DFT code on r²SCAN's structure, plus the 0.02 eV by which relaxing widened it at the cell's k-point.", "With r²SCAN, VASP also relaxed the states that are stable or nearly so in a larger supercell, of 200 atoms whose images lie 14.9 Å apart, and corrected them likewise. That changed their energies by +0.08 eV at +3, +0.05 eV at +2, +0.01 eV at +1, −0.05 eV at 0 and −0.06 eV at −1. HSE06 wasn't run in that cell, and its energies at those charges are given the same changes.", "As the Fermi level rises through the gap, the defect's charge goes from +3 to +1, then −1. (+3/+1) lies 1.17 eV above the valence-band top and 4.49 eV below the conduction-band bottom. It takes more than one electron at once (negative U), and there the charge +2 lies 0.22 eV higher. (+1/−1) lies 1.23 eV above the valence-band top and 4.43 eV below the conduction-band bottom. It takes more than one electron at once (negative U), and there the charge 0 lies 0.33 eV higher.", "Counting from the valence-band top, the study from r²SCAN's energies, in HSE06's gap of 5.64 eV on r²SCAN's structure, has (+3/0) unsettled at 1.02 eV; (0/−1) at 1.24 eV. That study's energy at a charge of 0 isn't plain r²SCAN's, whose self-interaction tends to spread a carrier. The trapped hole's energy is taken from its orbital, as calculated in the same structure without that carrier.", "At a charge of −1, it has 6 O at 1.99 Å, where Zr had 6 O at 2.10 Å. At a charge of +1, it has 6 O at 1.82 to 2.09 Å, where Zr had 6 O at 2.10 Å, and lies 0.3 Å off the site, and one O atom has moved 1.0 Å off its site. At a charge of +3, it has 4 O at 1.73 to 1.93 Å, where Zr had 6 O at 2.10 Å (of which 2 O are now 2.48 to 2.56 Å away), and lies 0.8 Å off the site, and one O atom has moved 1.9 Å off its site.", "The defect's own relaxation in HSE06 gained 0.06 eV at +3, 0.11 eV at +2, 0.03 eV at +1, 0.29 eV at 0 and 0.01 eV at −1. With self-interaction taken out, the study in r²SCAN traps a hole 1.24 eV from the valence-band top, at a charge of 0. Methods can differ by half an eV or more on such a carrier, even on one structure.", "The following capture's numbers are only for information, and aren't settled, since one of its two states isn't counted as stable. At a charge of 0 the defect can capture an electron from the conduction-band bottom, which frees 4.76 eV. The atoms then move, by 2.6 amu^½ Å in mass-weighted distance, and give 1.63 eV to phonons, so the emission peaks at 3.13 eV. Of that relaxation, 0.42 eV is the correction for the cell's size, mostly for the ions' polarisation beyond it. The motion and its forces are only those within the cell. By the forces that set off that motion, the phonons' mean energy is 58 meV, and so the Huang–Rhys factor is 28. That makes the band 0.72 eV wide at half its height in the cold, and 0.81 eV at 300 K. The two states' parabolas cross 1.5 eV up, which is the classical barrier to capture without light. Any error in HSE06's gap passes into these energies. This capture is at the level (0/−1), 0.90 eV above the valence-band top and 4.76 eV below the conduction-band bottom. That isn't among the levels above, since the state at a charge of 0 misses being stable by 0.33 eV where it comes nearest. In that state, with one unpaired electron and 90% of the atoms' spin on two O, it has 6 O at 1.91 to 2.02 Å, where Zr had 6 O at 2.10 Å.", "This Al has no valence electron left to give once the defect's charge is −1, so at +1 and +3 the further holes are on the host's atoms, some of which may have formed a new bond. Only the nearest neighbours are listed, so longer bonds may be left out.", "HSE06 often makes so wide a gap too narrow, by a few tenths of an eV or, in the widest, by over 2 eV, so levels may lie further from one edge or both than is given, and one just inside the true gap may be missed.", "The remaining notes are on the crystal's structure and ground state.", "Learned potentials relaxed some other structures of this formula and put them higher, and DFT didn't calculate them, so one may still be lower."]}, "run_times": {"this_property": ["Our DFT code, r²SCAN single point (20 atoms, 36 k-points): 9 s on 4 vCPUs (Intel Xeon 6975P-C).", "Our DFT code, HSE06 single point with band energies (20 atoms, 24 k-points, bands at 5 k-points): 79 s on 16 vCPUs (Intel Xeon).", "Our DFT code, r²SCAN single point with band energies (20 atoms, 90 k-points, bands at 4 k-points): 9 s on 4 vCPUs (AMD EPYC 9R45).", "Our DFT code, r²SCAN DFPT Γ-point phonons, permittivity and Born charges with their ground state (20 atoms, 36 k-points, further k-points of its own for the field's response): 32 s on 16 vCPUs (AMD EPYC).", "pydefect, finite-size charge corrections, 55 runs: 2 to 3 s each on 4 vCPUs, summing to 2.2 min.", "Its runs, timed or not, include those on the perfect crystal, and the semilocal search for the defect's structures."]}}